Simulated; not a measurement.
{"formula": "Ra(PF6)2", "space_group": "P1", "property": "one free layer's structure and bands, and the energy to peel it off the crystal", "method": {"name": "r²SCAN+rVV10, with HSE06 for the gap that is marked so", "program": "dft", "known_error": "In our tests its exfoliation energies lay within the wide scatter of measurements for three crystals and 35% under the one measurement for a fourth, the gaps of 11 monolayers were on average a fifth narrower than tunnelling spectra give on a substrate (which itself narrows them), and the ionisation energies of three dichalcogenides were within 0.15 eV of the usual values on a substrate, so that with the narrow gaps their affinities came out 0.4 to 0.6 eV too large, while wide-gap BN's ionisation energy was 1.5 eV too small. Those tests were all without HSE06."}, "notes": ["The layer is polar, so its ionisation energies and affinities are for its lower face and then its upper one, by the heights in its structure.", "The layer's other figures leave out spin–orbit coupling.", "The shortest contact between the crystal's layers is F–F.", "The layer was relaxed with about 14 Å of vacuum between its images, keeping its symmetry, and wasn't tested for distortions or unstable vibrations. Its cell is converged to about 0.3% by its stress, with any steps made between relaxations in fixed cells.", "The space group and the ground state are the bulk crystal's, as are the sizes of the errors in the later notes, though their warnings about the method hold for the layer too.", "The remaining notes are on the crystal's structure and ground state.", "Nearly all the compounds of Ra from which the hull is built are copies of like elements' compounds, so a missing competing phase is likelier than usual.", "The gap of a halide in r²SCAN+rVV10 is typically 25 to 35% too narrow, by our tests."], "caution": "Some of these results are doubtful; see the notes after them.", "structure": {"free_layer": {"layer_group_in_its_standard_setting": "p1", "cell": {"a": 5.1, "b": 5.263, "gamma": 118.82}, "columns": ["element", "x", "y", "height_Å"], "atoms": [["Ra", 0.9865, 0.988, -0.001], ["P", 0.6025, 0.3427, -2.355], ["P", 0.7281, 0.3429, 2.368], ["F", 0.6923, 0.2112, -3.546], ["F", 0.6637, 0.6283, -3.103], ["F", 0.254, 0.1789, -2.723], ["F", 0.9421, 0.5, -1.744], ["F", 0.5357, 0.0568, -1.391], ["F", 0.5069, 0.4706, -0.973], ["F", 0.954, 0.4738, 0.996], ["F", 0.5088, 0.0621, 1.377], ["F", 0.5506, 0.5069, 1.773], ["F", 0.9083, 0.1726, 2.716], ["F", 0.9525, 0.6229, 3.144], ["F", 0.5043, 0.2081, 3.546]], "relaxed_in": "r²SCAN+rVV10"}, "bulk_crystal": {"cell": {"a": 5.122, "b": 5.277, "c": 9.132, "alpha": 77.72, "beta": 76.1, "gamma": 60.26}, "sites": [["Ra", "1a", 0, 0, 0], ["P", "1a", 0.3569, 0.41, 0.7371], ["P", "1a", 0.3029, 0.2836, 0.2719], ["F", "1a", -0.0185, 0.4681, 0.2056], ["F", "1a", 0.0886, 0.4941, 0.8968], ["F", "1a", 0.1595, 0.7288, 0.6625], ["F", "1a", 0.1773, 0.2747, 0.6881], ["F", "1a", 0.2125, 0.534, 0.3697], ["F", "1a", 0.179, 0.1044, 0.3988], ["F", "1a", 0.4068, 1.0379, 0.1503], ["F", "1a", 0.4418, 0.4625, 0.123], ["F", "1a", 0.5269, 0.5323, 0.8134], ["F", "1a", 0.542, 0.087, 0.8372], ["F", "1a", 0.6165, 0.3194, 0.5986], ["F", "1a", 0.6427, 0.0999, 0.3106]], "relaxed_in": "r²SCAN+rVV10", "starting_structure": "a guess, made by putting other elements into another crystal's structure, with its cell estimated from like compounds, by learned potentials and a fit to DFT's volumes"}}, "values": {"exfoliation_energy_meV_per_Å2": 9.3, "exfoliation_energy_meV_per_atom": 15, "layer_band_gap_eV": 8.47, "layer_gap_is_direct": true, "layer_valence_top_at": "Γ", "layer_conduction_bottom_at": "Γ", "layer_band_gap_hse06_eV": 9.95, "layer_band_gap_with_spin_orbit_eV": 8.47, "layer_ionisation_energy_eV": [11.03, 11.06], "layer_electron_affinity_eV": [2.56, 2.59], "layer_step_in_vacuum_level_eV": 0.03, "layer_magnetic_order": "none", "layer_thickness_between_outermost_nuclei_Å": 7.09, "layer_strain_when_freed_percent": {"least": -0.6, "greatest": 0.8}, "layer_spacing_in_the_crystal_Å": 8.81, "shortest_contact_between_layers_Å": 2.79}, "ground_state": {"method": "r²SCAN+rVV10", "program": "dft", "energy_above_hull_meV_per_atom": 0, "magnetic_order": "none"}, "notes_on_the_results": {"notes": ["Where the edges lie is less sure than the gap, since other valleys may come close.", "In HSE06, by the DFT code, at the same positions and without spin–orbit coupling or a dipole correction, the layer's gap is 9.95 eV, direct or nearly so. The crystal's gap in HSE06 is 9.80 eV.", "In the DFT code's r²SCAN+rVV10, with no dipole correction, the layer's gap is 8.47 eV with spin–orbit coupling and 8.47 eV without."]}, "run_times": {"this_property": ["r²SCAN+rVV10 single point, 10 runs (15 atoms, 75 k-points): 10 to 29 s each on 16 vCPUs, summing to 3.0 min.", "r²SCAN+rVV10 single point, 3 runs (15 atoms, cell with vacuum): from 64 s (16 k-points) to 92 s (25 k-points) on 4 vCPUs (Intel Xeon), summing to 4.0 min.", "r²SCAN+rVV10 relaxation in a fixed cell, 6 runs (15 atoms, 25 k-points, cell with vacuum): from 55 s (4 steps) to 4.0 min (12 steps) on 16 vCPUs, summing to 14 min.", "r²SCAN+rVV10 single point with band energies, 4 runs (15 atoms, 25 k-points, cell with vacuum): from 31 s (bands at 28 k-points) to 52 s (bands at 82 k-points) on 16 vCPUs (Intel Xeon), summing to 2.7 min.", "HSE06 single point with band energies (15 atoms, 16 k-points, bands at 2 k-points, cell with vacuum): 43 s on 32 vCPUs (Intel Xeon).", "HSE06 single point (15 atoms, 32 k-points): 23 s on 16 vCPUs (Intel Xeon).", "r²SCAN+rVV10+SOC single point with band energies (15 atoms, 16 k-points, bands at 12 k-points, cell with vacuum): 63 s on 16 vCPUs (AMD EPYC).", "Together these used 6.3 vCPU-hours."]}}